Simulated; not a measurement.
{"formula": "Rb2Zn(N3)4", "space_group": "Pca2_1", "property": "Bader charges", "method": {"name": "r²SCAN, with Bader's analysis of the density", "program": "our DFT code", "known_error": "In our tests on over 100 crystals, our DFT code's and VASP's mean charges of an element differed by 0.01 e in the median, and by about 0.3 e at most, in perchlorates, where our DFT code's match a calculation with all the electrons."}, "notes": ["Sites are numbered by element in the order of the structure's list, and are given only where an element's atoms differ by 0.05 e or more.", "A Bader charge is not an oxidation state: in a salt it's usually smaller, and in an alloy it also counts how the atoms share the space.", "Our own script averages the atoms' charges, and gives any maximum of the density on a bond between two like atoms of a non-metal or metalloid to those atoms.", "The remaining notes are on the crystal's structure and ground state.", "r²SCAN makes azides too stable beside N₂. So an azide can seem stable though the real one would release energy by giving off N₂.", "The gap in r²SCAN is typically 20 to 30% too narrow, by our tests."], "structure": {"cell": {"a": 20.618, "b": 6.642, "c": 7.277}, "sites": [["Rb", "4a", 0.014, 0.1788, 0], ["Rb", "4a", 0.1959, 0.1811, 0.2398], ["Zn", "4a", 0.1294, 0.5581, 0.7659], ["N", "4a", 0.0493, 0.4396, 0.6534], ["N", "4a", 0.0553, 0.2232, 0.3989], ["N", "4a", 0.0533, 0.3304, 0.524], ["N", "4a", 0.0933, 0.8186, 0.2004], ["N", "4a", 0.1047, 0.8574, 0.736], ["N", "4a", 0.1077, 0.6762, 0.1189], ["N", "4a", 0.1227, 0.5275, 0.0371], ["N", "4a", 0.1338, 0.005, 0.7756], ["N", "4a", 0.1596, 0.1547, 0.8148], ["N", "4a", 0.2062, 0.5287, 0.6043], ["N", "4a", 0.2272, 0.6831, 0.5436], ["N", "4a", 0.2514, 0.8291, 0.983]], "relaxed_in": "r²SCAN", "starting_structure": "a calculated one from the Materials Project"}, "values": {"mean_charges_e": {"Rb": 0.89, "Zn": 1.29, "N": -0.26}, "charges_of_unlike_sites_e": {"N1": -0.39, "N2": -0.16, "N3": -0.23, "N4": -0.15, "N5": -0.36, "N6": -0.21, "N7": -0.39, "N8": -0.23, "N9": -0.2, "N10": -0.41, "N11": -0.21, "N12": -0.13}, "mean_basin_volumes_Å3": {"Rb": 27.3, "Zn": 11.0, "N": 15.2}}, "ground_state": {"method": "r²SCAN", "program": "our DFT code", "energy_above_hull_meV_per_atom": 173, "magnetic_order": "none"}, "run_times": {"this_property": ["Our DFT code, r²SCAN single point with Bader charges (60 atoms, 36 k-points): 62 s on 16 vCPUs (AMD EPYC)."]}}